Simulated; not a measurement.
{"formula": "HfO2", "space_group": "Pca2_1", "property": "a dopant's or impurity's charge states, levels and formation energy", "of": {"defect": "Pd on Hf's site"}, "series": ["Guests on Hf's site in HfO2 (Pca2_1)", "Pd on Hf's site in different crystals"], "results": {"r²SCAN": {"method": {"name": "r²SCAN supercell at one k-point, searched from several starting structures in PBEsol, corrected for its size, and set against HSE06's band edges, with the energies of the states that are stable or nearly so from a larger supercell of 192 atoms", "program": "VASP 6.6.1 for the supercells and the alignment of the band edges, and our DFT code for the host's permittivities, gap in HSE06 and competing phases, with our own scripts for the search, the relaxations and the size correction", "known_error": "As it's run here, against 33 measured levels of 4d and 5d metals on a site (21 in Si or Ge), this method was 0.18 eV off on average, or 14% of the gap (35% at worst), and mostly too high, where guessing mid-gap is 26% off. Any that it didn't find in the gap (5) count as at its edge. That passed our mark. The tests of the method as it's run here weren't blind: the calculation, and our rules for which values count, were refined after results on those cases had been seen, though nothing was fitted to them. Formation energies were checked only for 8 interstitial 3d metals in Si, and were 0.43 eV (16%) from measured ones on average, and mostly too low.", "formation_energies": "They are VASP's, all lowered by 0.14 eV, which is our DFT code's difference from it on single points at a charge of −2, each with its own elements. That is because VASP's PAW files here are lighter. At a charge of +2 the shifted energy still lies about 0.12 eV above our DFT code's."}, "values": {"host_band_gap_in_HSE06_eV": 6.08, "stable_charges": [1, 0, -1, -2, -3, -4], "further_charges_may_be_stable": true, "transition_levels": [{"charges": "+1/0", "above_valence_band_eV": 0.81, "below_conduction_band_eV": 5.27}, {"charges": "0/-1", "above_valence_band_eV": 2.1, "below_conduction_band_eV": 3.98}, {"charges": "-1/-2", "above_valence_band_eV": 2.9, "below_conduction_band_eV": 3.19}, {"charges": "-2/-3", "above_valence_band_eV": 3.91, "below_conduction_band_eV": 2.17}, {"charges": "-3/-4", "above_valence_band_eV": 4.26, "below_conduction_band_eV": 1.82}], "formation_energy_with_fermi_level_at_valence_band_top_eV": {"+1": 1.3, "0": 2.11, "-1": 4.22, "-2": 7.12, "-3": 11.03, "-4": 15.29}, "formation_energy_with_fermi_level_in_mid_gap_eV": 1.03, "growth_for_these_energies": {"favours_the_defect": "most", "chemical_potentials_from_elements_at_0_K_eV": {"Pd": -0.08, "Hf": -9.15}, "in_equilibrium_with": ["O₂ gas at 1000 K and 1 bar", "solid PdO from the Materials Project"]}, "unpaired_electrons": {"+1": 1, "0": 0, "-1": 1, "-2": null, "-3": 1, "-4": 0}, "capture_of_a_carrier": {"charge_before": -1, "captures": "electron", "zero_phonon_line_eV": 3.18, "relaxation_energy_eV": 1.17, "mean_phonon_energy_meV": 68, "huang_rhys_factor": 17.2, "classical_barrier_to_nonradiative_capture_eV": 0.87, "emission_peak_if_radiative_eV": 2.02, "emission_width_at_300_K_eV": 0.71}}, "bader_charges": {"method": "Bader's partition of r²SCAN's density in our DFT code, on VASP's structures and spins, in units of e. They are usually much smaller than formal charges.", "by_the_cell's_charge": {"+2": {"guest": 1.47, "atom_that_it_replaces": 2.74, "nearest_neighbours": [{"element": "O", "count": 6, "mean_charge": -0.97, "in_the_perfect_crystal": -1.37}]}, "+1": {"guest": 1.55, "atom_that_it_replaces": 2.74, "nearest_neighbours": [{"element": "O", "count": 6, "mean_charge": -1.1, "in_the_perfect_crystal": -1.37}]}, "0": {"guest": 1.5, "atom_that_it_replaces": 2.74, "nearest_neighbours": [{"element": "O", "count": 6, "mean_charge": -1.18, "in_the_perfect_crystal": -1.37}]}, "−1": {"guest": 1.29, "atom_that_it_replaces": 2.74, "nearest_neighbours": [{"element": "O", "count": 5, "mean_charge": -1.22, "in_the_perfect_crystal": -1.37}]}, "−2": {"guest": 1.08, "atom_that_it_replaces": 2.74, "nearest_neighbours": [{"element": "O", "count": 6, "mean_charge": -1.3, "in_the_perfect_crystal": -1.37}]}, "−3": {"guest": 0.61, "atom_that_it_replaces": 2.74, "nearest_neighbours": [{"element": "O", "count": 5, "mean_charge": -1.31, "in_the_perfect_crystal": -1.37}]}, "−4": {"guest": 0.1, "atom_that_it_replaces": 2.74, "nearest_neighbours": [{"element": "O", "count": 3, "mean_charge": -1.27, "in_the_perfect_crystal": -1.36}]}}}, "second_code": {"method": "Our DFT code repeated the stable states in r²SCAN as single points on VASP's structures and spins, with its own PAW files and its own energies of the elements. It then searched each for a lower electronic state, with the spin free and the atoms held. The structures, the band edges, any change in a larger supercell and any hydrogen-like estimate are taken from the first calculation, so those aren't checked.", "levels_above_valence_band": {"(+1/0)": {"VASP_eV": 0.81, "dft_eV": 0.84, "difference_as_percent_of_the_gap": 0.4}, "(0/−1)": {"VASP_eV": 2.1, "dft_eV": 2.12, "difference_as_percent_of_the_gap": 0.2}, "(−1/−2)": {"VASP_eV": 2.9, "dft_eV": 2.94, "difference_as_percent_of_the_gap": 0.8}, "(−2/−3)": {"VASP_eV": 3.91, "dft_eV": 3.91, "difference_as_percent_of_the_gap": 0.0}, "(−3/−4)": {"VASP_eV": 4.26, "dft_eV": 4.34, "difference_as_percent_of_the_gap": 1.4}}, "formation_energy_from_the_elements_in_mid_gap": {"VASP_eV": 10.24, "dft_eV": 10.1, "difference_as_percent": -1.4}, "search_by_charge": {"+2": "It found no state more than 0.05 eV lower.", "+1": "It found no state more than 0.05 eV lower.", "0": "It found no state more than 0.05 eV lower.", "−1": "It found no state more than 0.05 eV lower.", "−2": "It found no state more than 0.05 eV lower.", "−3": "It found no state more than 0.05 eV lower.", "−4": "It found no state more than 0.05 eV lower."}}, "g0w0": {"method": "Our DFT code ran G₀W₀ from r²SCAN, without spin–orbit coupling, on the host's own cell, with a k-mesh of 3×3×3, and on the defect's closed shells, with the supercell's 96 sites and one k-point. A closed shell's quasiparticle gives the level with the atoms held, and our own code corrects that for the cell's size, taking its charge as a point. VASP's energy of the relaxation that follows is added where an electron leaves, and subtracted where one arrives. A level that takes several electrons at once is the mean of its steps. These levels weren't converged in the cell's size or checked against measurements, and a d or f level can depend strongly on the functional from which G₀W₀ starts.", "host's_gap_eV": 6.45, "levels": {"(+1/0)": {"r²SCAN's_level_as_percent_of_HSE06's_gap": 13, "no_value_in_G₀W₀": "Some of the charge went to a band."}, "(0/−1)": {"r²SCAN's_level_as_percent_of_HSE06's_gap": 35, "G₀W₀'s_level_above_its_valence_band_eV": 2.1, "as_percent_of_its_gap": 33, "steps": [{"from_charge": 0, "to_charge": -1, "G₀W₀'s_level_with_the_atoms_held_eV": 3.39, "r²SCAN's_relaxation_energy_eV": 1.27, "change_in_a_larger_supercell_eV": -0.02}]}, "(−3/−4)": {"r²SCAN's_level_as_percent_of_HSE06's_gap": 70, "G₀W₀'s_level_above_its_valence_band_eV": 4.43, "as_percent_of_its_gap": 69, "steps": [{"from_charge": -4, "to_charge": -3, "G₀W₀'s_level_with_the_atoms_held_eV": 2.86, "change_in_a_larger_supercell_eV": 0.06}]}}}}, "HSE06": {"method": {"name": "HSE06 supercell at one k-point, with the atoms relaxed from where r²SCAN left them after a search in PBEsol, and corrected for its size, with r²SCAN's changes of energy in a larger supercell of 192 atoms", "program": "Our DFT code, after the semilocal runs in VASP 6.6.1, with our own scripts for the search, the relaxations and the size correction", "known_error": "As it's run here, against 33 measured levels of 4d and 5d metals on a site (21 in Si or Ge), this method was 0.12 eV off on average, or 10% of the gap (32% at worst), and mostly too high, where guessing mid-gap is 26% off. Any that it didn't find in the gap (6) count as at its edge. That passed our mark. The tests of the method as it's run here weren't blind: the calculation, and our rules for which values count, were refined after results on those cases had been seen, though nothing was fitted to them."}, "values": {"host_band_gap_eV": 6.09, "stable_charges": [2, 1, 0, -1, -2, -3, -4], "transition_levels": [{"charges": "+2/+1", "above_valence_band_eV": 0.53, "below_conduction_band_eV": 5.56}, {"charges": "+1/0", "above_valence_band_eV": 0.79, "below_conduction_band_eV": 5.3}, {"charges": "0/-1", "above_valence_band_eV": 1.96, "below_conduction_band_eV": 4.13}, {"charges": "-1/-2", "above_valence_band_eV": 2.83, "below_conduction_band_eV": 3.26}, {"charges": "-2/-3", "above_valence_band_eV": 3.92, "below_conduction_band_eV": 2.17}, {"charges": "-3/-4", "above_valence_band_eV": 4.57, "below_conduction_band_eV": 1.52}], "capture_of_a_carrier": {"charge_before": -1, "captures": "electron", "zero_phonon_line_eV": 3.26, "relaxation_energy_eV": 1.36, "mean_phonon_energy_meV": 73, "huang_rhys_factor": 18.6, "classical_barrier_to_nonradiative_capture_eV": 0.66, "emission_peak_if_radiative_eV": 1.9, "emission_width_at_300_K_eV": 0.79}, "further_charges_may_be_stable": true}}, "DD-RSH-CAM": {"method": {"name": "DD-RSH-CAM supercell at one k-point, with the atoms relaxed from where r²SCAN left them after a search in PBEsol, and corrected for its size, with r²SCAN's changes of energy in a larger supercell of 192 atoms", "program": "Our DFT code, after the semilocal runs in VASP 6.6.1, with our own scripts for the search, the relaxations and the size correction", "known_error": "As it's run here, against 31 measured levels of 4d and 5d metals on a site (21 in Si or Ge), this method was 0.17 eV off on average, or 13% of the gap (32% at worst), and mostly too high, where guessing mid-gap is 25% off. Any that it didn't find in the gap (6) count as at its edge. That passed our mark. It gave no value for 2 more. The tests of the method as it's run here weren't blind: the calculation, and our rules for which values count, were refined after results on those cases had been seen, though nothing was fitted to them."}, "values": {"host_band_gap_eV": 7.12, "stable_charges": [2, 1, 0, -1, -2, -3, -4], "transition_levels": [{"charges": "+2/+1", "above_valence_band_eV": 1.08, "below_conduction_band_eV": 6.04}, {"charges": "+1/0", "above_valence_band_eV": 1.67, "below_conduction_band_eV": 5.45}, {"charges": "0/-1", "above_valence_band_eV": 2.38, "below_conduction_band_eV": 4.75}, {"charges": "-1/-2", "above_valence_band_eV": 3.05, "below_conduction_band_eV": 4.07}, {"charges": "-2/-3", "above_valence_band_eV": 4.74, "below_conduction_band_eV": 2.38}, {"charges": "-3/-4", "above_valence_band_eV": 5.52, "below_conduction_band_eV": 1.6}], "further_charges_may_be_stable": true}}}, "formation_energy_from_the_elements_in_mid_gap": {"about": "The guest comes from its element at 0 K, and any atom that it replaces returns to its own, so no compound limits their chemical potentials. The Fermi level is in the middle of HSE06's gap, and each method has its own lowest charge there. The elements have r²SCAN's structures and magnetic orders in each method, but for weak moments and moves worth under 0.05 eV, and any change that r²SCAN found in a larger supercell is added in each. Unless it's noted otherwise, the r²SCAN and rev-vdW-DF2 values are VASP's, shifted by our DFT code's difference from it on single points in r²SCAN. The HSE06 value comes from the same code and supercells as its levels, with no dispersion forces. The rev-vdW-DF2 value comes from single points in VASP on r²SCAN's structures and spins, at each charge within 0.5 eV of the lowest in r²SCAN. HSE06's and rev-vdW-DF2's formation energies haven't been checked against measurements. The charge in mid-gap is −2 in r²SCAN, −2 in HSE06, −1 in rev-vdW-DF2. HSE06's value rests on elemental Hf and Pd, and a hybrid is poorly suited to a metal with partly filled d bands.", "r²SCAN": {"program": "VASP, shifted towards our DFT code", "charge": -2, "energy_eV": 10.1}, "HSE06": {"program": "our DFT code", "charge": -2, "energy_eV": 9.95, "by_charge_with_fermi_level_at_valence_band_top_eV": {"+2": 9.92, "+1": 10.46, "0": 11.24, "−1": 13.21, "−2": 16.04, "−3": 19.96, "−4": 24.54}}, "rev-vdW-DF2": {"program": "VASP, shifted towards our DFT code", "charge": -1, "energy_eV": 9.9}, "agreement": {"on_the_sign": "they agree", "spread_eV": 0.2, "spread_as_percent_of_the_mean_size": 2}}, "explaining_quantities": {"about": "These are for the first supercell, and the charges that came out stable, except those whose energy is only an estimate. Each functional relaxes from the last one's structure, and stops once it's predicted to gain under 8 meV more (16 in r²SCAN, after its first step), so distances may be a few hundredths of an Å off its own minimum, or still the last one's. One k-point can split bonds that should be equal, by as much as 6% for a soft centre in a narrow gap, and so a splitting of that size doesn't show a real distortion. A guest's move off its site may be false too. Orbitals are Kohn–Sham ones at the supercell's one k-point, which misses the band edges, and count from that functional's own valence-band top with no correction for the cell's charge, so they aren't transition levels. The nearest atoms needn't all be bonded.", "host_band_edges_on_r²SCAN's_structure_with_the_mean_potentials_aligned": {"r²SCAN": {"valence_band_top_eV": 0.0, "conduction_band_bottom_eV": 4.9}, "HSE06": {"valence_band_top_eV": -0.73, "conduction_band_bottom_eV": 5.36}}, "host_static_permittivity_in_r²SCAN_principal_values": [19.2, 22.0, 23.7], "r²SCAN": {"moments_and_shares": "within VASP's atomic spheres", "nearest_atoms_of_the_replaced_atom_Å": {"O": [2.03, 2.11, 2.13, 2.13, 2.14, 2.23, 2.26]}, "by_charge": {"+2": {"is_settled": false, "nearest_atoms_Å": {"O": [1.94, 1.98, 2.0, 2.01, 2.04, 2.08, 2.88]}, "guest_off_its_site_Å": 0.5, "largest_move_of_a_host_atom_Å": 0.87, "the_cell's_moment_μB": 0, "highest_filled_orbital": {"eV": -0.05, "percent_on_the_guest": 3}, "lowest_empty_orbital": {"eV": 1.76, "percent_on_the_guest": 50}}, "+1": {"nearest_atoms_Å": {"O": [1.98, 2.0, 2.0, 2.0, 2.07, 2.1, 2.89]}, "guest_off_its_site_Å": 0.34, "largest_move_of_a_host_atom_Å": 0.32, "the_cell's_moment_μB": 1, "moment_on_the_guest_μB": 0.11, "highest_filled_orbital": {"eV": -0.08, "percent_on_the_guest": 2}, "lowest_empty_orbital": {"eV": 0.45, "percent_on_the_guest": 16}}, "0": {"no_atom_moved_in_this_functional": true, "nearest_atoms_Å": {"O": [2.0, 2.0, 2.01, 2.07, 2.07, 2.15, 2.9]}, "guest_off_its_site_Å": 0.33, "largest_move_of_a_host_atom_Å": 0.32, "the_cell's_moment_μB": 0, "highest_filled_orbital": {"eV": 0.01, "percent_on_the_guest": 20}, "lowest_empty_orbital": {"eV": 1.91, "percent_on_the_guest": 51}}, "-1": {"nearest_atoms_Å": {"O": [2.04, 2.04, 2.08, 2.09, 2.19, 2.56, 2.74]}, "guest_off_its_site_Å": 0.27, "largest_move_of_a_host_atom_Å": 0.35, "the_cell's_moment_μB": 1, "moment_on_the_guest_μB": 0.62, "highest_filled_orbital": {"eV": 0.94, "percent_on_the_guest": 49}, "lowest_empty_orbital": {"eV": 2.27, "percent_on_the_guest": 64}}, "-2": {"is_settled": false, "nearest_atoms_Å": {"O": [2.15, 2.18, 2.2, 2.22, 2.25, 2.52, 2.72]}, "guest_off_its_site_Å": 0.26, "largest_move_of_a_host_atom_Å": 0.34, "the_cell's_moment_μB": 2, "moment_on_the_guest_μB": 1.38, "highest_filled_orbital": {"eV": 1.59, "percent_on_the_guest": 53}, "lowest_empty_orbital": {"eV": 2.94, "percent_on_the_guest": 73}}, "-3": {"nearest_atoms_Å": {"O": [2.11, 2.16, 2.29, 2.37, 2.52, 2.74, 2.93]}, "guest_off_its_site_Å": 0.45, "largest_move_of_a_host_atom_Å": 0.93, "the_cell's_moment_μB": 1, "moment_on_the_guest_μB": 0.79, "highest_filled_orbital": {"eV": 2.46, "percent_on_the_guest": 82}, "lowest_empty_orbital": {"eV": 4.15, "percent_on_the_guest": 74}}, "-4": {"nearest_atoms_Å": {"O": [2.08, 2.3, 2.67], "Hf": [2.65, 2.74, 2.94]}, "guest_off_its_site_Å": 1.16, "largest_move_of_a_host_atom_Å": 0.75, "the_cell's_moment_μB": 0, "highest_filled_orbital": {"eV": 2.15, "percent_on_the_guest": 65}, "lowest_empty_orbital": {"eV": 5.03, "percent_on_the_guest": 2}}}}, "HSE06": {"moments_and_shares": "Hirshfeld's and Voronoi's, in our DFT code", "nearest_atoms_of_the_replaced_atom_Å": {"O": [2.03, 2.11, 2.13, 2.13, 2.14, 2.23, 2.25]}, "by_charge": {"+2": {"nearest_atoms_Å": {"O": [1.92, 1.96, 1.96, 1.99, 2.01, 2.88]}, "guest_off_its_site_Å": 0.5, "largest_move_of_a_host_atom_Å": 0.89, "the_cell's_moment_μB": 0, "highest_filled_orbital": {"eV": -0.05, "percent_on_the_guest": 1}, "lowest_empty_orbital": {"eV": 3.1, "percent_on_the_guest": 45}}, "+1": {"nearest_atoms_Å": {"O": [1.94, 1.97, 1.97, 1.99, 2.04, 2.08, 2.88]}, "guest_off_its_site_Å": 0.37, "largest_move_of_a_host_atom_Å": 0.3, "the_cell's_moment_μB": 1, "moment_on_the_guest_μB": 0.07, "highest_filled_orbital": {"eV": -0.08, "percent_on_the_guest": 1}, "lowest_empty_orbital": {"eV": 1.9, "percent_on_the_guest": 7}}, "0": {"nearest_atoms_Å": {"O": [1.96, 1.97, 1.98, 2.04, 2.05, 2.12, 2.88]}, "guest_off_its_site_Å": 0.33, "largest_move_of_a_host_atom_Å": 0.32, "the_cell's_moment_μB": 0, "highest_filled_orbital": {"eV": -0.03, "percent_on_the_guest": 9}, "lowest_empty_orbital": {"eV": 3.3, "percent_on_the_guest": 46}}, "-1": {"nearest_atoms_Å": {"O": [2.01, 2.01, 2.07, 2.15, 2.56, 2.74]}, "guest_off_its_site_Å": 0.28, "largest_move_of_a_host_atom_Å": 0.33, "the_cell's_moment_μB": 1, "moment_on_the_guest_μB": 0.64, "highest_filled_orbital": {"eV": 0.88, "percent_on_the_guest": 37}, "lowest_empty_orbital": {"eV": 3.66, "percent_on_the_guest": 59}}, "-2": {"nearest_atoms_Å": {"O": [2.13, 2.15, 2.18, 2.2, 2.24, 2.53, 2.69]}, "guest_off_its_site_Å": 0.26, "largest_move_of_a_host_atom_Å": 0.32, "the_cell's_moment_μB": 2, "moment_on_the_guest_μB": 1.42, "highest_filled_orbital": {"eV": 1.55, "percent_on_the_guest": 42}, "lowest_empty_orbital": {"eV": 4.5, "percent_on_the_guest": 68}}, "-3": {"nearest_atoms_Å": {"O": [2.11, 2.16, 2.29, 2.35, 2.54, 2.72, 2.88]}, "guest_off_its_site_Å": 0.41, "largest_move_of_a_host_atom_Å": 0.91, "the_cell's_moment_μB": 1, "moment_on_the_guest_μB": 0.79, "highest_filled_orbital": {"eV": 2.46, "percent_on_the_guest": 73}, "lowest_empty_orbital": {"eV": 5.94, "percent_on_the_guest": 54}}, "-4": {"nearest_atoms_Å": {"O": [2.07, 2.3, 2.66], "Hf": [2.66, 2.73, 2.94]}, "guest_off_its_site_Å": 1.16, "largest_move_of_a_host_atom_Å": 0.76, "the_cell's_moment_μB": 0, "highest_filled_orbital": {"eV": 2.44, "percent_on_the_guest": 57}, "lowest_empty_orbital": {"eV": 6.23, "percent_on_the_guest": 1}}}}, "DD-RSH-CAM": {"moments_and_shares": "Hirshfeld's and Voronoi's, in our DFT code", "nearest_atoms_of_the_replaced_atom_Å": {"O": [2.03, 2.11, 2.12, 2.13, 2.14, 2.23, 2.27]}, "by_charge": {"+2": {"nearest_atoms_Å": {"O": [1.9, 1.94, 1.95, 1.98, 2.0, 2.05, 2.92]}, "guest_off_its_site_Å": 0.51, "largest_move_of_a_host_atom_Å": 0.93, "the_cell's_moment_μB": 0, "highest_filled_orbital": {"eV": -0.06, "percent_on_the_guest": 0}, "lowest_empty_orbital": {"eV": 4.26, "percent_on_the_guest": 45}}, "+1": {"nearest_atoms_Å": {"O": [1.93, 1.95, 1.96, 2.01, 2.03, 2.07, 2.91]}, "guest_off_its_site_Å": 0.39, "largest_move_of_a_host_atom_Å": 0.31, "the_cell's_moment_μB": 1, "moment_on_the_guest_μB": 0.03, "highest_filled_orbital": {"eV": -0.08, "percent_on_the_guest": 0}, "lowest_empty_orbital": {"eV": 3.61, "percent_on_the_guest": 4}}, "0": {"nearest_atoms_Å": {"O": [1.94, 1.96, 1.97, 2.04, 2.05, 2.12, 2.92]}, "guest_off_its_site_Å": 0.33, "largest_move_of_a_host_atom_Å": 0.34, "the_cell's_moment_μB": 0, "highest_filled_orbital": {"eV": -0.07, "percent_on_the_guest": 3}, "lowest_empty_orbital": {"eV": 4.45, "percent_on_the_guest": 47}}, "-1": {"nearest_atoms_Å": {"O": [2.0, 2.0, 2.04, 2.07, 2.14, 2.56, 2.76]}, "guest_off_its_site_Å": 0.28, "largest_move_of_a_host_atom_Å": 0.32, "the_cell's_moment_μB": 1, "moment_on_the_guest_μB": 0.69, "highest_filled_orbital": {"eV": 0.69, "percent_on_the_guest": 31}, "lowest_empty_orbital": {"eV": 4.96, "percent_on_the_guest": 49}}, "-2": {"nearest_atoms_Å": {"O": [2.13, 2.15, 2.19, 2.2, 2.24, 2.52, 2.69]}, "guest_off_its_site_Å": 0.24, "largest_move_of_a_host_atom_Å": 0.3, "the_cell's_moment_μB": 2, "moment_on_the_guest_μB": 1.49, "highest_filled_orbital": {"eV": 1.15, "percent_on_the_guest": 34}, "lowest_empty_orbital": {"eV": 5.97, "percent_on_the_guest": 68}}, "-3": {"nearest_atoms_Å": {"O": [2.12, 2.19, 2.31, 2.35, 2.56, 2.69, 2.85]}, "guest_off_its_site_Å": 0.35, "largest_move_of_a_host_atom_Å": 0.89, "the_cell's_moment_μB": 1, "moment_on_the_guest_μB": 0.83, "highest_filled_orbital": {"eV": 2.5, "percent_on_the_guest": 73}, "lowest_empty_orbital": {"eV": 7.21, "percent_on_the_guest": 2}}, "-4": {"nearest_atoms_Å": {"O": [2.07, 2.33, 2.67], "Hf": [2.66, 2.75, 2.95]}, "guest_off_its_site_Å": 1.15, "largest_move_of_a_host_atom_Å": 0.75, "the_cell's_moment_μB": 0, "highest_filled_orbital": {"eV": 2.63, "percent_on_the_guest": 58}, "lowest_empty_orbital": {"eV": 7.25, "percent_on_the_guest": 1}}}}}, "structure": {"host": {"relaxed_in": "r²SCAN", "relaxed_by": "our DFT code", "cell": {"a": 5.246, "b": 5.03, "c": 5.059}, "sites": [["Hf", "4a", 0.0325, 0.2329, 0], ["O", "4a", 0.1329, 0.4299, 0.3604], ["O", "4a", 0.2322, 0.9611, 0.75]], "starting_structure": "a calculated one from the Materials Project"}, "defect_in_r²SCAN": {"supercell_vectors_Å": [[10.492, 0.0, 0.0], [5.246, -10.06, 0.0], [5.246, 0.0, -10.118]], "the_16_nearest_atoms_from_the_guest_by_charge_Å": {"+2, not settled": [["O", 1.02, -1.29, 1.03], ["O", -1.54, -0.91, 0.86], ["O", 0.18, 1.07, 1.68], ["O", -0.36, 1.64, -1.11], ["O", 1.1, 1.34, -1.07], ["O", 0.69, -1.17, -1.57], ["O", -2.09, -0.98, -1.73], ["Hf", 2.04, 0.19, 2.28], ["Hf", -0.64, -2.24, 2.25], ["O", -2.34, 1.82, 1.36], ["Hf", 2.36, -2.23, -0.36], ["Hf", 1.96, 0.1, -2.97], ["O", -1.19, -3.19, -1.06], ["Hf", -0.71, -2.15, -2.84], ["O", 2.82, 1.84, 1.42], ["Hf", -2.95, -2.19, -0.36]], "+1": [["O", 1.04, -1.33, 1.03], ["O", 0.26, 0.97, 1.73], ["O", -1.06, 1.44, -0.91], ["O", 1.54, 0.94, -0.87], ["O", -1.54, -1.01, 0.94], ["O", 0.68, -1.33, -1.48], ["O", -2.05, -1.21, -1.64], ["Hf", 2.1, 0.0, 2.36], ["O", -2.33, 1.69, 1.59], ["Hf", -0.6, -2.37, 2.29], ["Hf", 2.0, -0.05, -2.75], ["Hf", 2.39, -2.41, -0.24], ["Hf", 2.39, 2.69, -0.19], ["O", 0.29, 0.97, -3.5], ["Hf", -0.62, 2.71, 2.35], ["Hf", -0.65, -2.36, -2.74]], "0": [["O", 0.28, 0.94, 1.74], ["O", 1.55, 0.91, -0.88], ["O", 1.04, -1.38, 1.03], ["O", -1.05, 1.54, -0.89], ["O", -1.53, -1.03, 0.95], ["O", 0.71, -1.37, -1.49], ["O", -2.03, -1.26, -1.64], ["Hf", 2.1, -0.04, 2.34], ["O", -2.32, 1.64, 1.61], ["Hf", -0.58, -2.41, 2.29], ["Hf", 2.0, -0.09, -2.75], ["Hf", 2.39, -2.43, -0.24], ["Hf", 2.4, 2.66, -0.21], ["Hf", -0.61, 2.68, 2.34], ["O", 0.3, 0.92, -3.5], ["Hf", -0.63, -2.4, -2.73]], "-1": [["O", -0.98, 1.55, -0.88], ["O", 1.62, 0.85, -0.91], ["O", 1.11, -1.44, 1.02], ["O", -1.5, -1.06, 1.0], ["O", 0.43, 0.88, 1.95], ["O", 1.08, -1.68, -1.59], ["O", -1.82, -1.28, -1.6], ["O", -2.21, 1.59, 1.64], ["Hf", 2.19, -0.13, 2.35], ["Hf", -0.46, -2.44, 2.28], ["Hf", 2.13, -0.19, -2.73], ["Hf", 2.5, -2.47, -0.26], ["Hf", -0.48, 2.6, 2.38], ["Hf", 2.51, 2.56, -0.2], ["O", 0.42, 0.85, -3.48], ["Hf", -0.45, -2.46, -2.71]], "-2, not settled": [["O", -1.01, 1.64, -0.95], ["O", 0.44, 0.86, 1.95], ["O", 1.71, 0.93, -1.02], ["O", -1.56, -1.15, 1.08], ["O", 1.17, -1.56, 1.13], ["O", 1.09, -1.65, -1.57], ["O", -1.8, -1.28, -1.58], ["O", -2.19, 1.57, 1.64], ["Hf", 2.18, -0.16, 2.35], ["Hf", -0.44, -2.46, 2.3], ["Hf", 2.15, -0.16, -2.72], ["Hf", 2.5, -2.46, -0.23], ["Hf", -0.47, 2.57, 2.37], ["Hf", 2.52, 2.55, -0.21], ["O", 0.44, 0.87, -3.5], ["Hf", -0.43, -2.45, -2.69]], "-3": [["O", -1.1, 1.51, -0.99], ["O", 1.65, 0.77, -1.16], ["O", 1.08, -1.72, 1.06], ["O", -1.67, -1.34, 1.01], ["O", 0.24, 0.49, 2.46], ["O", 1.06, -1.89, -1.67], ["O", -1.91, -1.47, -1.67], ["O", -2.28, 1.38, 1.61], ["Hf", 2.07, -0.37, 2.32], ["Hf", -0.56, 2.32, 2.37], ["Hf", 2.4, 2.34, -0.26], ["Hf", -0.53, -2.62, 2.21], ["Hf", 2.06, -0.35, -2.8], ["O", 2.9, 1.33, 1.57], ["Hf", 2.41, -2.63, -0.29], ["O", 1.01, 3.28, 1.04]], "-4": [["O", -0.27, -0.06, 2.04], ["O", 1.07, 0.49, -1.71], ["O", -1.66, 0.87, -1.33], ["Hf", 1.92, 1.79, -0.41], ["O", 0.64, -2.42, 0.92], ["Hf", 1.58, -0.89, 2.05], ["Hf", -0.99, 1.81, 2.1], ["O", -2.14, -1.9, 0.81], ["O", 2.51, 0.85, 1.43], ["O", 0.55, -2.33, -1.87], ["O", 0.6, 2.87, 0.83], ["O", -2.74, 0.86, 1.36], ["O", 0.32, 2.95, -1.72], ["Hf", -0.92, 1.73, -2.93], ["Hf", 1.6, -0.88, -3.08], ["O", -2.37, -2.01, -1.89]]}}}, "notes": {"on all the methods": ["Charges from +2 to −4 were calculated, in a supercell of 96 atoms whose images lie 10.5 Å apart. There, at one mean-value k-point, away from Γ, VASP relaxed 137 defect structures with PBEsol, and then, with r²SCAN, the best at each charge that the defect held. A relaxation stops, often at its first step in the second functional, once it is predicted to gain under 4 meV more in the first or 8 meV in the second (16 after its first step), and that gain is counted. One that runs out of steps may have up to 50 meV left. The size correction (after Kumagai and Oba) uses a static permittivity of 19 to 24 by axis. Of the structures in PBEsol, 60 began from random distortions, at charges of +2, +1, 0, −1, −2, −3 and −4, and seven of these came to no usable end. Where PBEsol left other forms near the best there, the lowest few were relaxed in r²SCAN too. Last, seven in PBEsol began from the best structure of a nearby charge. That stage found no clearly lower state that is counted. Since the first supercell's size can decide between close structures, one more of them, at a charge of +2, was relaxed in r²SCAN in a larger one too. No clearly lower state came of that.", "Only the nearest neighbours are listed, so longer bonds may be left out.", "Every value leaves out spin–orbit coupling, which in r²SCAN narrows the host's gap by 0.05 eV (1%).", "The host was relaxed with its symmetry kept. On a coarser k-mesh that both codes took, VASP's gap with the supercell's PAW files differs from our DFT code's in HSE06 by −0.092 eV (−1.5%), and in DD-RSH-CAM by −0.169 eV (−2.4%). The conduction-band bottom is set by our DFT code's gap, so depths below it from VASP's cells would change by as much against VASP's own.", "DD-RSH-CAM's share of exact exchange comes from the electronic permittivity in r²SCAN, and wasn't made self-consistent. Fitted to the screening in the random-phase approximation on r²SCAN's bands, its inverse range is 1.53 Å⁻¹.", "The search can still miss a lower structure. In 91 settled defects of a random sample, twelve further random starting structures at each charge that they held lowered the least energy at some Fermi level by over 0.1 eV in 11, in r²SCAN's first supercell. The median of those falls was 0.4 eV (17% of the gap), and the largest 1.9 eV. Counting unstable charges too, 27 of 424 states fell by over 0.1 eV. This record's values include no such further random structures.", "To scale any error here, 0.1 eV is 1.6% of this crystal's gap in HSE06. The tests and other runs of ours that the methods' notes cite mostly used earlier builds of the programs."], "on r²SCAN": ["Aligned by the mean electrostatic potential, HSE06's valence-band top lies 0.73 eV below r²SCAN's, and its conduction-band bottom 0.46 eV above r²SCAN's, whose gap is 4.90 eV with the supercell's settings. Unless it is said below, a deep level stays put while those edges move, so its depth changes by that edge's shift.", "With r²SCAN, VASP also relaxed the states that are stable or nearly so in a larger supercell, of 192 atoms whose images lie 14.3 Å apart, and corrected them likewise. That changed their energies by +0.08 eV at +2, +0.02 eV at +1, +0.01 eV at 0, −0.01 eV at −1, −0.01 eV at −2, −0.03 eV at −3 and +0.02 eV at −4. The results include those changes, while the structures and the relaxation that follows a capture are the first cell's. Any other charge takes the change of the nearest one that was repeated. Counting from the valence-band top, the first cell alone gave (+2/+1) at 0.23 eV; (+1/0) at 0.83 eV; (0/−1) at 2.12 eV; (−1/−2) at 2.90 eV; (−2/−3) at 3.94 eV; (−3/−4) at 4.20 eV. Not all of that is settled.", "At a charge of −1, with one unpaired electron and 65% of the atoms' spin on one Pd, it has 5 O at 2.04 to 2.19 Å, where Hf had 7 O at 2.03 to 2.24 Å (of which 2 O are now 2.56 to 2.74 Å away), and lies 0.3 Å off the site. At a charge of 0, it has 6 O at 2.00 to 2.15 Å, where Hf had 7 O at 2.03 to 2.24 Å (of which 1 O is now 2.90 Å away), and lies 0.3 Å off the site.", "At a charge of −1 the defect can capture an electron from the conduction-band bottom, which frees 3.18 eV. The atoms then move, by 2.2 amu^½ Å in mass-weighted distance, and give 1.17 eV to phonons, so the emission peaks at 2.02 eV. Of that relaxation, 0.33 eV is the correction for the cell's size, mostly for the ions' polarisation beyond it. The motion and its forces are only those within the cell. By the forces that set off that motion, the phonons' mean energy is 68 meV, and so the Huang–Rhys factor is 17. That makes the band 0.66 eV wide at half its height in the cold, and 0.71 eV at 300 K. The two states' parabolas cross 0.87 eV up, which is the classical barrier to capture without light. Any error in HSE06's gap passes into these energies. Stiff modes rule the phonons' mean energy, so the Huang–Rhys factor is a lower bound. This isn't the light of a transition within Pd's own d or f shells, which wasn't calculated. The electron is taken from its band's edge, though by this method it first traps itself in this crystal, by 0.36 eV, which would lower the zero-phonon line by as much. In our tests of an earlier version of this method in GaN, emission peaks were 0.15 to 0.9 eV too low, or 4 to 26% of its gap.", "At a charge of 0 at least one starting structure didn't settle, or moved atoms too far out for this cell, and is left out. Where Pd has a partly filled d or f shell, its levels are less sure, since r²SCAN misplaces such a shell. The spin isn't settled, since in the first supercell, with no unpaired electrons the charge of −2 lies only about 0.04 eV higher than with two.", "At a charge of +2, some of the holes are in a bond between the host's own O atoms. In r²SCAN the lowest such bond that we found in the perfect crystal, calculated likewise, has its own level (+2/0) 0.42 eV above the valence-band top. The defect's state in r²SCAN lies only 0.14 eV lower than it would with such holes in such bonds far away, so they are taken as the host's, and that method counts no charge from +2 up. Whether a charge more positive than +1 is stable isn't known, since that turns on an energy that this method can't give.", "These numbers aren't settled, and are only for information. With the Fermi level at the valence-band top, the formation energy came out at 1.12 eV at a charge of +2. Counted from the valence-band top, the runs put the level (+2/+1) at 0.17 eV.", "O₂ is taken as no richer than at 1000 K and 1 bar, and all else is at 0 K. With the Fermi level less than 2.53 eV below the conduction-band bottom its energy is below zero, so it would form until it had pushed the Fermi level back.", "Its structure at a charge of +1 isn't described here, and may differ by bonds that are broken or made. HSE06 often makes so wide a gap too narrow, by a few tenths of an eV or, in the widest, by over 2 eV, so levels may lie further from one edge or both than is given, and one just inside the true gap may be missed. The edges' error also passes into the formation energies of charged states, and of those with a shallow or localised carrier.", "The chemical potentials rest on energies at 0 K in r²SCAN, by our DFT code, of the elements, the host and any competing phases, each relaxed within its symmetry and searched for lower magnetic states in small cells. Those phases were picked from lists of known and predicted crystals by earlier calculations and learned potentials' estimates, so one may have been missed. Unmeasured cells that seem to be only the host with a little of the guest weren't counted."], "on HSE06": ["Our DFT code then relaxed the perfect cell and eight of the defect's structures in HSE06, on the same lattice. The perfect cell's atoms moved by up to 0.01 Å, which gained 0.01 eV, and the defect's structures were given the same moves beforehand. The valence-band top and the gap of 6.09 eV are HSE06's by our DFT code for the crystal's own cell, whose atoms were relaxed likewise, but on a k-mesh and with its symmetry kept. That widened the gap by 0.01 eV.", "At each structure's end our DFT code searched for a lower electronic state, with the net spin free. The atoms were held in that search, so it can miss a state that is lower only once they have moved. For the states that count it found none more than 0.03 eV lower.", "With r²SCAN, VASP also relaxed the states that are stable or nearly so in a larger supercell, of 192 atoms whose images lie 14.3 Å apart, and corrected them likewise. That changed their energies by +0.08 eV at +2, +0.02 eV at +1, +0.01 eV at 0, −0.01 eV at −1, −0.01 eV at −2, −0.03 eV at −3 and +0.02 eV at −4. HSE06 wasn't run in that cell, and its energies at those charges are given the same changes. Any other charge takes the change of the nearest one that was repeated.", "As the Fermi level rises through the gap, the defect's charge goes from +2 to +1, then 0, then −1, then −2, then −3, then −4. (+2/+1) lies 0.53 eV above the valence-band top and 5.56 eV below the conduction-band bottom. (+1/0) lies 0.79 eV above the valence-band top and 5.30 eV below the conduction-band bottom. (0/−1) lies 1.96 eV above the valence-band top and 4.13 eV below the conduction-band bottom. (−1/−2) lies 2.83 eV above the valence-band top and 3.26 eV below the conduction-band bottom. (−2/−3) lies 3.92 eV above the valence-band top and 2.17 eV below the conduction-band bottom. (−3/−4) lies 4.57 eV above the valence-band top and 1.52 eV below the conduction-band bottom.", "Counting from the valence-band top, the study from r²SCAN's energies, in HSE06's gap of 6.08 eV on r²SCAN's structure, has (+2/+1) at 0.17 eV; (+1/0) at 0.81 eV; (0/−1) at 2.10 eV; (−1/−2) at 2.90 eV; (−2/−3) at 3.91 eV; (−3/−4) at 4.26 eV. Not all of that study's levels are settled.", "At a charge of −2, with two unpaired electrons and 71% of the atoms' spin on one Pd, it has 6 O at 2.13 to 2.53 Å, where Hf had 7 O at 2.03 to 2.24 Å (of which 1 O is now 2.69 Å away), and lies 0.3 Å off the site. At a charge of −1, with one unpaired electron and 64% of the atoms' spin on one Pd, it has 5 O at 2.01 to 2.15 Å, where Hf had 7 O at 2.03 to 2.24 Å (of which 2 O are now 2.56 to 2.74 Å away), and lies 0.3 Å off the site. At a charge of −3, with one unpaired electron and 77% of the atoms' spin on one Pd, it has 5 O at 2.11 to 2.54 Å, where Hf had 7 O at 2.03 to 2.24 Å (of which 2 O are now 2.72 to 2.88 Å away), and lies 0.4 Å off the site, and one O atom has moved 0.9 Å away from the defect's site. At a charge of 0, it has 6 O at 1.96 to 2.12 Å, where Hf had 7 O at 2.03 to 2.24 Å (of which 1 O is now 2.88 Å away), and lies 0.3 Å off the site.", "The defect's own relaxation in HSE06 gained 0.10 eV at +2, 0.08 eV at +1, 0.04 eV at 0, 0.04 eV at −1, 0.02 eV at −2, 0.02 eV at −3 and 0.02 eV at −4.", "At a charge of −1 the defect can capture an electron from the conduction-band bottom, which frees 3.26 eV. The atoms then move, by 2.2 amu^½ Å in mass-weighted distance, and give 1.36 eV to phonons, so the emission peaks at 1.90 eV. Of that relaxation, 0.33 eV is the correction for the cell's size, mostly for the ions' polarisation beyond it. The motion and its forces are only those within the cell. By the forces that set off that motion, the phonons' mean energy is 73 meV, and so the Huang–Rhys factor is 19. That makes the band 0.74 eV wide at half its height in the cold, and 0.79 eV at 300 K. The two states' parabolas cross 0.66 eV up, which is the classical barrier to capture without light. Any error in HSE06's gap passes into these energies. Stiff modes rule the phonons' mean energy, so the Huang–Rhys factor is a lower bound. This isn't the light of a transition within Pd's own d or f shells, which wasn't calculated. This hybrid's light, as it's calculated here, wasn't checked against measurement.", "At a charge of 0 at least one starting structure didn't settle, or moved atoms too far out for this cell, and is left out. Where Pd has a partly filled d or f shell, its levels are less sure, since its starting structures and spins come from semilocal functionals, and a hybrid too can misplace such a shell.", "In the study in r²SCAN, the last hole at a charge of +2 is bound hardly more deeply, if at all, than one that traps itself in the perfect crystal, which gains 0.57 eV with its self-interaction avoided. So it may belong or pass to the host, and that charge may not be stable. HSE06 often makes so wide a gap too narrow, by a few tenths of an eV or, in the widest, by over 2 eV, so levels may lie further from one edge or both than is given, and one just inside the true gap may be missed.", "The search didn't go past a charge of +2, at which two O are bonded to each other. Such a state can often take a further hole, so a higher charge may be stable.", "The search can miss holes that are trapped on separate anions, and the hybrid was given a further start for them only where its notes say so, on one choice of atoms. So a state with several holes may lie lower than any here, by some tenths of an eV or more, which would move or add levels on the valence band's side.", "At a charge of +2, some of the holes are in a bond between the host's own O atoms. In HSE06 the lowest such bond that we found in the perfect crystal, calculated likewise, has its own level (+2/0) 0.56 eV above the valence-band top. To move two of the defect's holes into one far away would cost 0.20 eV at +2."], "on DD-RSH-CAM": ["Our DFT code then relaxed the perfect cell and eight of the defect's structures in DD-RSH-CAM, on the same lattice. The perfect cell's atoms moved by up to 0.01 Å, which gained 0.03 eV, and the defect's structures were given the same moves beforehand. The valence-band top and the gap of 7.12 eV are DD-RSH-CAM's by our DFT code for the crystal's own cell, whose atoms were relaxed likewise, but on a k-mesh and with its symmetry kept. That widened the gap by 0.03 eV. DD-RSH-CAM's share of exact exchange falls from 100% at short range to 21% at long range, which is the inverse of the crystal's electronic permittivity, and is half way between at 0.3 Å. Where a band edge is made of d levels whose shell isn't full, DD-RSH-CAM's gap can be far too wide: by 1 to 3 eV in the monoxides from MnO to NiO (Liu et al., 2020, J. Phys.: Condens. Matter 32, 015502). In our tests it is 0.7 eV too wide in TiO₂, whose shell is empty, and in LiCoO₂, whose cobalt has no moment, it is 6.5 eV where HSE06 gives 4.2.", "At each structure's end our DFT code searched for a lower electronic state, with the net spin free. The atoms were held in that search, so it can miss a state that is lower only once they have moved. For the states that count it found none more than 0.03 eV lower.", "With r²SCAN, VASP also relaxed the states that are stable or nearly so in a larger supercell, of 192 atoms whose images lie 14.3 Å apart, and corrected them likewise. That changed their energies by +0.08 eV at +2, +0.02 eV at +1, +0.01 eV at 0, −0.01 eV at −1, −0.01 eV at −2, −0.03 eV at −3 and +0.02 eV at −4. DD-RSH-CAM wasn't run in that cell, and its energies at those charges are given the same changes. Any other charge takes the change of the nearest one that was repeated.", "Counting from the valence-band top, the study from r²SCAN's energies, in HSE06's gap of 6.1 eV, has (+2/+1) at 0.17 eV; (+1/0) at 0.81 eV; (0/−1) at 2.10 eV; (−1/−2) at 2.90 eV; (−2/−3) at 3.91 eV; (−3/−4) at 4.26 eV. That puts (+2/+1) 5.91 eV, (+1/0) 5.27 eV, (0/−1) 3.98 eV, (−1/−2) 3.18 eV, (−2/−3) 2.17 eV and (−3/−4) 1.82 eV below HSE06's conduction-band bottom. Not all of that study's levels are settled.", "At a charge of −1, with one unpaired electron and 68% of the atoms' spin on one Pd, it has 5 O at 2.00 to 2.14 Å, where Hf had 7 O at 2.03 to 2.25 Å (of which 2 O are now 2.56 to 2.76 Å away), and lies 0.3 Å off the site. At a charge of −3, with one unpaired electron and 80% of the atoms' spin on one Pd, it has 5 O at 2.12 to 2.56 Å, where Hf had 7 O at 2.03 to 2.25 Å (of which 2 O are now 2.69 to 2.85 Å away), and lies 0.3 Å off the site, and one O atom has moved 0.9 Å away from the defect's site. At a charge of 0, it has 6 O at 1.94 to 2.12 Å, where Hf had 7 O at 2.03 to 2.25 Å (of which 1 O is now 2.92 Å away), and lies 0.3 Å off the site.", "The defect's own relaxation in DD-RSH-CAM gained 0.16 eV at +2, 0.15 eV at +1, 0.09 eV at 0, 0.05 eV at −1, 0.02 eV at −2, 0.04 eV at −3 and 0.02 eV at −4.", "Of that relaxation, 0.34 eV is the correction for the cell's size, mostly for the ions' polarisation beyond it. The motion and its forces are only those within the cell. By the forces that set off that motion, the phonons' mean energy is 75 meV, and so the Huang–Rhys factor is 21. That makes the band 0.80 eV wide at half its height in the cold, and 0.85 eV at 300 K. The two states' parabolas cross 1.0 eV up, which is the classical barrier to capture without light. Any error in DD-RSH-CAM's gap passes into these energies. Stiff modes rule the phonons' mean energy, so the Huang–Rhys factor is a lower bound. This isn't the light of a transition within Pd's own d or f shells, which wasn't calculated. This hybrid's light, as it's calculated here, wasn't checked against measurement.", "At a charge of 0 at least one starting structure didn't settle, or moved atoms too far out for this cell, and is left out. Where Pd has a partly filled d or f shell, its levels are less sure, since its starting structures and spins come from semilocal functionals, and a hybrid too can misplace such a shell.", "In the study in r²SCAN, the last hole at a charge of +2 is bound hardly more deeply, if at all, than one that traps itself in the perfect crystal, which gains 0.57 eV with its self-interaction avoided. So it may belong or pass to the host, and that charge may not be stable.", "The search didn't go past a charge of +2, at which two O are bonded to each other. Such a state can often take a further hole, so a higher charge may be stable.", "The search can miss holes that are trapped on separate anions, and the hybrid was given a further start for them only where its notes say so, on one choice of atoms. So a state with several holes may lie lower than any here, by some tenths of an eV or more, which would move or add levels on the valence band's side.", "At a charge of +2, some of the holes are in a bond between the host's own O atoms. In DD-RSH-CAM the lowest such bond that we found in the perfect crystal, calculated likewise, has its own level (+2/0) 1.28 eV above the valence-band top. To move two of the defect's holes into one far away would cost 0.20 eV at +2."]}, "run_times": ["HSE06 single point, with a search for lower states, in our DFT code (96 atoms): 877 s on 8 vCPUs (AMD EPYC).", "HSE06 relaxation, with a search for lower states, in our DFT code (96 atoms): 593 s on 8 vCPUs (AMD EPYC).", "HSE06 band edges of the host in our DFT code (12 atoms): 23 s on 16 vCPUs (AMD EPYC).", "HSE06 relaxation of the host's own cell in our DFT code (12 atoms): 108 s on 8 vCPUs (Intel Xeon).", "HSE06 band edges of the host in our DFT code (12 atoms): 85 s on 8 vCPUs (Intel Xeon).", "HSE06 relaxation, with a search for lower states, in our DFT code, 8 runs (96 atoms): 24 to 43 s each on one H200.", "DD-RSH-CAM single point, with a search for lower states, in our DFT code (96 atoms): 1,168 s on 8 vCPUs (AMD EPYC).", "DD-RSH-CAM relaxation, with a search for lower states, in our DFT code (96 atoms): 1,048 s on 8 vCPUs (AMD EPYC).", "DD-RSH-CAM band edges of the host in our DFT code (12 atoms): 36 s on 16 vCPUs (AMD EPYC).", "DD-RSH-CAM relaxation of the host's own cell in our DFT code (12 atoms): 129 s on 8 vCPUs (AMD EPYC).", "DD-RSH-CAM band edges of the host in our DFT code (12 atoms): 186 s on 8 vCPUs (Intel Xeon).", "DD-RSH-CAM relaxation, with a search for lower states, in our DFT code, 8 runs (96 atoms): 39 to 78 s each on one H200.", "HSE06 single point, with a search for lower states, in our DFT code (96 atoms): 20 s on one H200.", "DD-RSH-CAM single point, with a search for lower states, in our DFT code (96 atoms): 34 s on one H200.", "HSE06 single point of a reference in our DFT code, 2 runs (1 to 2 atoms): 21 to 61 s each on 8 vCPUs (AMD EPYC).", "r²SCAN single point, with a search for lower states, in our DFT code, 8 runs (96 atoms): 116 to 179 s each on 8 vCPUs (AMD EPYC, Intel Xeon).", "r²SCAN single point of a reference in our DFT code, 2 runs (1 to 2 atoms): 3 to 7 s each on 8 vCPUs (AMD EPYC).", "G₀W₀ of the host in our DFT code (12 atoms): 14 s on 16 vCPUs (AMD EPYC).", "G₀W₀ of a doped supercell in our DFT code, 3 runs (96 atoms): 106 to 118 s each on 16 vCPUs (AMD EPYC)."]}